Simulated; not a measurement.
{"formula": "In4AtBr3", "space_group": "Cmmm", "property": "electric field gradients and quadrupole couplings", "method": {"name": "r²SCAN+rVV10", "program": "dft", "known_error": "In our tests on 74 crystals, 83 quadrupole couplings of various elements lay typically 10% from the measured ones, and within 25% four times in five, though small ones can be far off."}, "notes": ["The gradients are for atoms at rest. Vzz is the tensor's principal value of largest size. A coupling is the size of eQVzz/h, for the isotope's tabulated quadrupole moment Q (Stone, IAEA, INDC(NDS)-0833, 2021). A site's number counts its element's sites in the structure's order.", "Spin–orbit coupling is left out, which can move the gradients at and beside In and At. In our tests it moved some heavy elements' by next to nothing, and Bi's in Bi₂Se₃ by over half.", "We haven't compared a gradient at At with measurement, so the known error doesn't cover it.", "The remaining notes are on the crystal's structure and ground state.", "Nearly all the compounds of At from which the hull is built are copies of like elements' compounds, so a missing competing phase is likelier than usual.", "Spin–orbit coupling, left out unless a result names it, is strong in At. In our r²SCAN tests it raised four astatides' formation energies by 0.2 eV per At atom, lowered KAtF₄'s by as much, and narrowed the astatides' gaps by up to 0.9 eV.", "With spin–orbit coupling a gap in r²SCAN+rVV10 is usually too narrow, so it needn't be nearer the real one than the gap without."], "caution": "Some of these results are doubtful; see the notes after them.", "values": {"sites": {"In1": {"Vzz_1e21_V_per_m2": 3.05, "asymmetry": 0.07, "isotope": "115In", "quadrupole_coupling_size_MHz": 56.9, "highest_NQR_line_MHz": 9.48}, "In2": {"Vzz_1e21_V_per_m2": -2.9, "asymmetry": 0.13, "isotope": "115In", "quadrupole_coupling_size_MHz": 54.1, "highest_NQR_line_MHz": 9.01}, "At": {"Vzz_1e21_V_per_m2": 3.41, "asymmetry": 0.7}, "Br1": {"Vzz_1e21_V_per_m2": 1.32, "asymmetry": 0.82, "Vzz_axis": "along c", "isotope": "79Br", "quadrupole_coupling_size_MHz": 9.83, "highest_NQR_line_MHz": 5.43}, "Br2": {"Vzz_1e21_V_per_m2": -1.64, "asymmetry": 0.53, "Vzz_axis": "at 53° to its shortest bond (to In)", "isotope": "79Br", "quadrupole_coupling_size_MHz": 12.2, "highest_NQR_line_MHz": 6.39}}}, "structure": {"cell": {"a": 9.301, "b": 13.334, "c": 4.769}, "sites": [["In", "4g", 0.2338, 0, 0], ["In", "4j", 0, 0.2425, 0.5], ["At", "2c", 0.5, 0, 0.5], ["Br", "2d", 0, 0, 0.5], ["Br", "4e", 0.25, 0.25, 0]], "relaxed_in": "r²SCAN+rVV10", "starting_structure": "a guess, made by putting other elements into another crystal's structure, with its cell estimated from like compounds, by learned potentials and a fit to DFT's volumes"}, "ground_state": {"method": "r²SCAN+rVV10", "program": "dft", "energy_above_hull_meV_per_atom": 79, "magnetic_order": "none"}, "notes_on_the_results": {"notes": ["By Löwdin's projections, Br1's p orbital along the axis of Vzz holds 1.75 electrons, and the two across it 1.77 each on average; Br2's p orbital along the axis of Vzz holds 1.80 electrons, and the two across it 1.78 each on average. These counts move charge from anions to cations, so they compare only between sites with like neighbours, and to about 0.03 electron. In our tests an imbalance of under 0.2 electron followed the gradient poorly.", "Where the asymmetry is near 1, Vzz's sign and axis say little.", "The remaining notes are on the crystal's structure and ground state.", "At its size, the gap in r²SCAN+rVV10 is typically 20 to 40% too narrow, by our tests, and can be under half the real one."]}, "run_times": {"this_property": ["r²SCAN+rVV10 single point with electric field gradients (8 atoms, 120 k-points): 22 s on 4 vCPUs (Intel Xeon).", "r²SCAN+rVV10 single point (8 atoms, 120 k-points): 28 s on 4 vCPUs (Intel Xeon).", "Together these used 3.3 vCPU-minutes."]}}